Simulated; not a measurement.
{"formula": "TiTa6Mo5", "space_group": "Cmmm", "property": "plasma frequency and Fermi velocity", "method": {"name": "r²SCAN", "program": "The DFT code and BoltzTraP2 26.3.1", "known_error": "In our tests on 28 metals, its plasma frequencies missed the measured ones by 13% in the median and were mostly too high, most of all in the magnets Fe and FeSn, at 1.7 and 2.6 times the measured."}, "notes": ["BoltzTraP2 interpolated the bands from 3381 irreducible k-points. The sums over the Fermi surface are at 300 K, without spin–orbit coupling. The plasma frequency is Drude's, unscreened. All electrons are taken to have one mean free path λ, which isn't calculated. Correlations that make electrons heavier are left out.", "These are the figures of the magnetic order that is given, and can change much with that order."], "caution": "The crystal's structure or ground state is in some doubt; see the notes after the results.", "values": {"plasma_frequency_eV": 5.54, "rms_fermi_velocity_1e5_m_per_s": 4.66, "resistivity_times_mean_free_path_1e-16_ohm_m2": 8.38, "lowest_plasma_frequency_eV": 4.79, "highest_plasma_frequency_eV": 6.39, "resistivity_times_mean_free_path_along_best_axis_1e-16_ohm_m2": 6.33, "resistivity_times_mean_free_path_along_worst_axis_1e-16_ohm_m2": 11.2, "spin_polarisation_of_current_percent": 3}, "structure": {"cell": {"a": 4.557, "b": 13.696, "c": 6.445}, "sites": [["Ti", "2a", 0, 0, 0], ["Ta", "4l", 0, 0.5, 0.2555], ["Ta", "8n", 0, 0.1689, 0.2524], ["Mo", "2d", 0, 0, 0.5], ["Mo", "4i", 0, 0.3366, 0], ["Mo", "4j", 0, 0.3333, 0.5]], "relaxed_in": "r²SCAN", "starting_structure": "a calculated one from the Alexandria database"}, "ground_state": {"method": "r²SCAN", "program": "dft", "energy_above_hull_meV_per_atom": 19, "magnetic_order": "ferromagnetic", "kind_of_order_is_decided_in_this_method": false}, "notes_on_the_results": {"notes": ["The plasma frequency is 6.39 eV along c, 5.32 along a and 4.79 along b, with a root mean square of 5.54.", "The resistivity times λ is 6.33 × 10⁻¹⁶ Ω m² along c, 9.00 along a and 11.2 along b, with a harmonic mean of 8.38.", "The mean plasma frequency is 3.98 eV for the majority spin and 3.85 eV for the minority spin, which add in squares. In these sums the two spins have 0.47 and 0.44 states per eV and atom, with root-mean-square velocities of 4.66 and 4.65 × 10⁵ m/s. With one relaxation time, the current's spin polarisation is 3%, in favour of the majority spin.", "The remaining notes are on the crystal's structure and ground state.", "The magnetic order is undecided, since the lowest states are too close to rank with confidence. DFT often gives a metal weak moments that the real one lacks, so this one's may not be real."]}, "run_times": {"this_property": ["r²SCAN single point with band energies, 16 runs (12 atoms, 432 k-points, spin-polarised): from 30 s (bands at 80 k-points) to 65 s (bands at 478 k-points) on 16 vCPUs (AMD EPYC), summing to 13 min.", "BoltzTraP2, band interpolation and Boltzmann transport, 4 runs (12 atoms, 24 bands): from 9 s (80 irreducible k-points) to 17 s (1,222 irreducible k-points) on 4 vCPUs (AMD EPYC), summing to 50 s.", "BoltzTraP2, band interpolation and Boltzmann transport (12 atoms, 24 bands, 3,381 irreducible k-points): 96 s on 32 vCPUs (AMD EPYC).", "Together these used 4.4 vCPU-hours."]}}